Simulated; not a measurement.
{"formula": "C10H13Cl3N4Ni", "space_group": "Cc", "property": "orbital make-up of the electronic states", "method": {"name": "r²SCAN+rVV10, with Löwdin's projections of the states", "program": "our DFT code", "known_error": "In our tests on 61 crystals, our DFT code and VASP agreed within 0.05 eV on a centre and 1 point on a share nine times in ten, but another choice of orbitals often changes a share by 10 to 60% of itself, and typically moves a centre by 0.1 eV, or by 0.3 for an early metal's d and 0.7 for a metal's p."}, "notes": ["Our DFT code projects the states on free atoms' orbitals, made orthogonal by Löwdin's method, and our own script averages over energy, so counts and shares are approximate.", "A shell's centre is the mean energy of the middle 80% of its filled states, over all its element's atoms, and its marks are the means around their 10% and 90% points. Its count includes its share of the bonds, so a formally empty shell has one too.", "Energies are from the valence-band top, and states are counted down to −12 eV. A shell may have gaps between its marks, so its centre is a mean and needn't be a level. Weight in a distant band can pull a mark far out, and the centre too.", "The shares of the highest filled and the lowest empty state are means over any states that are degenerate with them. Those within 0.3 eV can differ, since a flatter band nearby can outweigh that state.", "The rest of the states lies in shells that aren't named, such as most elements' outer s, or in no orbital, as between the atoms. Most metals' empty p shells aren't projected on, so their neighbours' counts and shares take in part of that weight.", "The remaining notes are on the crystal's structure and ground state.", "Without a U, the gap in r²SCAN+rVV10 of a compound with moments on an open d shell can be several times too narrow.", "r²SCAN+rVV10 can choose the wrong magnetic order, or give one to a crystal that really has none."], "caution": "Some of these results are doubtful; see the notes after them.", "structure": {"cell": {"a": 12.698, "b": 8.04, "c": 13.63, "beta": 105.13}, "sites": [["Ni", "4a", -0.0009, 0.1767, -0.0067], ["C", "4a", 0.006, 0.4557, 0.1204], ["C", "4a", 0.026, 0.442, 0.7039], ["C", "4a", 0.0496, 0.2171, 0.2196], ["C", "4a", 0.0606, 0.4851, 0.3001], ["C", "4a", 0.0718, 0.3156, 0.3083], ["C", "4a", 0.2407, 0.2189, 0.5939], ["C", "4a", 0.2483, 0.3881, 0.5862], ["C", "4a", 0.2692, 0.1403, 0.6893], ["C", "4a", 0.2845, 0.4847, 0.6747], ["C", "4a", 0.3049, 0.2361, 0.774], ["N", "4a", 0.0182, 0.2884, 0.1264], ["N", "4a", 0.058, 0.0504, 0.2267], ["N", "4a", 0.2949, 0.351, 0.1737], ["N", "4a", 0.3112, 0.4035, 0.7653], ["H", "4a", 0.0145, 0.3092, 0.6936], ["H", "4a", 0.0421, 0.0198, 0.6629], ["H", "4a", 0.0778, 0.4378, 0.8675], ["H", "4a", 0.0931, 0.0027, 0.7945], ["H", "4a", 0.0957, 0.2537, 0.3813], ["H", "4a", 0.2143, 0.1436, 0.5262], ["H", "4a", 0.2297, 0.4511, 0.5135], ["H", "4a", 0.2645, 0.007, 0.6966], ["H", "4a", 0.2714, 0.2902, 0.1063], ["H", "4a", 0.3179, 0.2857, 0.2398], ["H", "4a", 0.3299, 0.1882, 0.8507], ["H", "4a", 0.3402, 0.469, 0.8309], ["H", "4a", 0.4785, -0.006, 0.5441], ["Cl", "4a", 0.1647, 0.1614, 0.9633], ["Cl", "4a", 0.3537, 0.1911, 0.3941], ["Cl", "4a", 0.4532, 0.4073, -0.0002]], "relaxed_in": "r²SCAN+rVV10", "starting_structure": "a measured one from the Crystallography Open Database"}, "values": {"filled_shells": {"Ni 3d": {"electrons_per_atom": 8.3, "centre_eV": -2.36, "lower_mark_eV": -4.4, "upper_mark_eV": -0.7}, "C 2p": {"electrons_per_atom": 2.7, "centre_eV": -5.39, "lower_mark_eV": -9.9, "upper_mark_eV": -1.6}, "N 2p": {"electrons_per_atom": 3.8, "centre_eV": -5.92, "lower_mark_eV": -10.4, "upper_mark_eV": -1.1}, "H 1s": {"electrons_per_atom": 0.6, "centre_eV": -6.78, "lower_mark_eV": -10.4, "upper_mark_eV": -4.0}, "Cl 3p": {"electrons_per_atom": 5.6, "centre_eV": -2.28, "lower_mark_eV": -3.9, "upper_mark_eV": -1.0}}, "shares_within_0.3_eV_of_the_valence_band_top_percent": {"C 2p": 42, "N 2p": 35, "Ni 3d": 13, "Cl 3p": 9, "the rest": 1}, "shares_within_0.3_eV_of_the_conduction_band_bottom_percent": {"Ni 3d": 77, "Cl 3p": 13, "N 2p": 4, "C 2p": 1, "the rest": 5}, "shares_of_the_highest_filled_state_percent": {"C 2p": 45, "N 2p": 37, "Ni 3d": 10, "Cl 3p": 6, "the rest": 1}, "shares_of_the_lowest_empty_state_percent": {"Ni 3d": 79, "Cl 3p": 16, "N 2p": 1, "C 2p": 1, "the rest": 4}, "other_spins_edge_below_the_valence_band_top_eV": 0.05, "other_spins_edge_above_the_conduction_band_bottom_eV": 1.5, "top_and_bottom_have_opposite_spins": false}, "ground_state": {"method": "r²SCAN+rVV10", "program": "our DFT code", "energy_above_hull_meV_per_atom": 180, "magnetic_order": "ferromagnetic", "kind_of_order_is_decided_in_this_method": false}, "notes_on_the_results": {"notes": ["What a shell has below the lowest energy that is counted, as in the 2s bands of N, O and F, is left out, so its count can be short. That limit may run through a band here, so the marks and centres of N 2p and H 1s may depend on it.", "The remaining notes are on the crystal's structure and ground state.", "The magnetic order is undecided, since the lowest states are too close to rank with confidence. The spins lie 7.4 Å or more apart and hardly couple, so they would be paramagnetic at all but the lowest temperatures."]}, "run_times": {"this_property": ["Our DFT code, r²SCAN+rVV10 single point with density of states (62 atoms, 48 k-points, 405-point k-mesh for the density of states, spin-polarised): 18 min on 16 vCPUs (Intel Xeon)."]}}